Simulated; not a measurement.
{"formula": "TaV2Al4", "space_group": "I4/mmm", "property": "orbital make-up of the electronic states", "method": {"name": "r²SCAN, with Löwdin's projections of the states", "program": "our DFT code", "known_error": "In our tests on 61 crystals, our DFT code and VASP agreed within 0.05 eV on a centre and 1 point on a share nine times in ten, but another choice of orbitals often changes a share by 10 to 60% of itself, and typically moves a centre by 0.1 eV, or by 0.3 for an early metal's d and 0.7 for a metal's p."}, "notes": ["Our DFT code projects the states on free atoms' orbitals, made orthogonal by Löwdin's method, and our own script averages over energy, so counts and shares are approximate.", "A shell's centre is the mean energy of the middle 80% of its filled states, over all its element's atoms, and its marks are the means around their 10% and 90% points. Its count includes its share of the bonds, so a formally empty shell has one too.", "Energies are from the Fermi level, and states are counted down to −17 eV. A shell may have gaps between its marks, so its centre is a mean and needn't be a level. Weight in a distant band can pull a mark far out, and the centre too.", "Densities of states are of both spins, and are converged to about 5%, except beside narrow peaks and in dips. Those at the Fermi level are averaged over about 0.1 eV, so beside a steep edge they take in its tail.", "The rest of the states lies in shells that aren't named, such as most elements' outer s, or in no orbital, as between the atoms. Most metals' empty p shells aren't projected on, so their neighbours' counts and shares take in part of that weight.", "These states are calculated without spin–orbit coupling, which would split Ta 5d.", "The remaining notes are on the crystal's structure and ground state.", "r²SCAN can give a metal moments that are too large, or that the real one lacks, and can choose the wrong order."], "structure": {"cell": {"a": 6.461, "c": 5.094}, "sites": [["Ta", "2a", 0, 0, 0], ["V", "4d", 0, 0.5, 0.25], ["Al", "8h", 0.3019, 0.3019, 0]], "relaxed_in": "r²SCAN", "starting_structure": "a calculated one from the Alexandria database"}, "values": {"filled_shells": {"Ta 5d": {"electrons_per_atom": 4.2, "centre_eV": -1.87, "lower_mark_eV": -5.2, "upper_mark_eV": -0.4}, "V 3d": {"electrons_per_atom": 4.0, "centre_eV": -1.8, "lower_mark_eV": -3.9, "upper_mark_eV": -0.7}, "Al 3p": {"electrons_per_atom": 2.3, "centre_eV": -3.49, "lower_mark_eV": -7.3, "upper_mark_eV": -1.2}}, "states_at_the_fermi_level_per_eV_per_atom": 0.56, "mean_states_per_eV_per_atom_in_ranges_from_the_fermi_level": {"−1.5 to 0 eV": 0.73, "−0.3 to 0 eV": 0.44, "0 to 0.3 eV": 0.39, "0 to 1.5 eV": 0.51}, "shares_at_the_fermi_level_percent": {"V 3d": 43, "Ta 5d": 39, "Al 3p": 11, "the rest": 8}, "states_at_the_fermi_level_per_eV_per_atom_of_its_element": {"Ta 5d": 1.52, "V 3d": 0.83, "Al 3p": 0.1}}, "ground_state": {"method": "r²SCAN", "program": "our DFT code", "energy_above_hull_meV_per_atom": 42, "magnetic_order": "antiferromagnetic"}, "notes_on_the_results": {"notes": ["Within 1.5 eV of the Fermi level the density of states, per eV and atom and averaged over about 0.1 eV, is highest (1.33) at −1.40 eV. It stays above half of that from −2.78 to −0.73 eV, which reaches beyond those 1.5 eV. Within 1.5 eV of the Fermi level it is lowest (0.096) at +0.45 eV."]}, "run_times": {"this_property": ["Our DFT code, r²SCAN single point with density of states (14 atoms, 252 k-points, 1,300-point k-mesh for the density of states, spin-polarised): 41 s on 16 vCPUs (AMD EPYC)."]}}